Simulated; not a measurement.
{"film": "amorphous In–Ga–Zn oxide (In:Ga:Zn = 2:1:1)", "defect": "an oxygen vacancy", "method": "Plane-wave PAW DFT in VASP 6.6.1, with the potentials In_d, Ga_d_GW, Zn, O and H, at 450 eV, in a periodic amorphous cell of about 72 metal atoms, made self-consistent at the one k-point (¼, ¼, ¼). Each run begins with a rough one in PBEsol, which in a charged cell gives a BRMIX warning, as it starts from neutral atoms. Every run is a single point at a structure that r²SCAN relaxed in our DFT code, in a cell that a learned potential had quenched. A defect's structure is a minimum from a search about one site. It needn't be the lowest there, nor its charge the stable one. The cell has one defect for about 100 O, and a uniform background cancels any charge. Its O are matched to the perfect film's by the least movement, which also names any vacant site, and a distance from the defect is from the nearest of that site and its H. r²SCAN and LAK are meta-GGAs, and HSE06 is a screened hybrid. A shift is a core electron's binding energy, as XPS sees it, less its element's mean in the perfect cell. An initial-state shift has no hole, and is that of the depth of r²SCAN's 1s level, for the metals too. A shift with the hole comes from the cost in total energy of taking an electron from one atom's O 1s, In 3d, Ga 2p or Zn 2p shell and out of the cell, while the valence electrons relax, without spin, and the atoms and the other core electrons are held. That cost less the 1s level's depth is set against its mean over eight O, or two atoms of that metal, drawn at random from the perfect cell, and the difference is added to the initial-state shift. A defect's cell is aligned with the perfect one on the levels of the half of the atoms that lie furthest from the defect. The atoms described are any hydroxyl's O, the nearest metal to any H on metal and, where electrons are trapped, the nearby metal or pair of metals whose spheres gain most s electrons in r²SCAN. Beside an H, those must also match the metals that hold the electrons in our DFT code. If that leaves no O or no metal, the most changed one is added, which is that within 4 Å whose 1s level the defect moves most, up or down. In, Ga and Zn count as bonded to O within 2.65, 2.35 and 2.5 Å, and to H within 2.45, 2.2 and 2.25, and H to O within 1.3.", "film's_making": "The film is modelled by 8 cubic, periodic and stoichiometric cells of 171 atoms, with no surface and no hydrogen of their own. A learned potential cooled each from a melt, at 10 K/ps from 1,900 to 700 K, at no pressure. r²SCAN relaxed the cells to zero pressure, though a cube keeps a shear stress of about 1 GPa, and aged them: it put a vacancy (neutral, and +2) or a proton at each O, or a hydride beside each metal atom, relaxed, undid that and relaxed again, and kept any form that was over 0.04 eV lower with no O–O or metal–metal bond. A wider search can still find lower ones. A sputtered or ALD film isn't made so, and its structure may differ.", "known_errors": "An initial-state shift can have the wrong sign beside a defect: in our first 450 or so defects, r²SCAN's hole added 0.4 to 1.0 eV at a hydroxyl, and took 0.3 to 1.0 eV from a metal with trapped electrons, 0.2 ± 0.1 from a hydride's metal and 0.1 ± 0.2 from an O beside a vacancy. Beside a charged defect that was alone, with no free carriers, the shifts would be roughly 0.2 eV higher for each positive charge and lower for each negative one, which can be 100% of them, and that isn't added. The few drawn atoms leave the zero of the shifts with a hole unsure by about 0.04 eV, or 8% of a shift of 0.5 eV. In five defects' cells, a cutoff of 600 eV or four k-points moved r²SCAN's shifts by at most 0.01 eV, or 2% of their mean size. Between gases, such shifts were within about 5% of those of PySCF with all electrons, though each metal had only two or three gases. No larger cell was tried, and no second code has repeated a film.", "lab_check": "Against hydroxyls' measured O 1s shifts in eight crystalline hydroxides and oxyhydroxides, r²SCAN's were 14% (0.16 eV) off on average, mostly too small, which passes our bar of 25%. LAK's and HSE06's were 12% off. In amorphous InGaZnO₄, ZnGa₂O₄ and ZnAl₂O₄, seven separations of O 1s from a metal's line, less the same in that metal's own oxide, were 92% (0.23 eV) off in r²SCAN, which misses that bar, though the sources themselves scatter by 0.1 to 0.3 eV. The shifts of metal–metal bonds in GaSe and InSe had the right sign and were 33% too small, but are too few for a test. No shift at a vacancy or a hydride was checked.", "series": "XPS shifts: oxygen vacancies in amorphous In–Ga–Zn oxide (In:Ga:Zn = 2:1:1)", "cell": {"name": "cell 8, site 152", "atoms_with_no_defect": "In36 Ga18 Zn18 O99", "side_Å": 12.94, "film's_density_g/cm³": 6.1}, "charge": "+2", "metals_about_the_vacant_site_in_the_perfect_film": "In3Zn", "atoms_within_4_Å_of_the_defect_or_described_below,_by_their_numbers_in_this_cell,_xyz_in_Å": "the vacant site: 0.00 0.00 0.00; In 8: -0.87 1.63 1.15; O 154: 0.61 -2.18 -0.28; O 107: 0.18 0.35 2.39; In 19: 1.93 -0.73 -1.26; In 33: 0.87 -1.52 1.70; O 159: 0.39 -0.49 -2.55; O 165: -2.42 -0.93 -0.45; O 153: 2.56 -0.34 0.82; O 97: 1.11 2.53 0.37; Zn 61: -1.28 -2.52 -0.73; O 157: -1.26 -2.01 2.27; Ga 48: -0.06 1.12 -3.27; O 104: -2.27 2.63 -0.08; O 123: -1.85 1.18 -2.76; In 34: 2.88 1.66 1.19; O 81: -2.72 0.95 2.07; Ga 50: -3.04 0.09 -1.88; O 125: 2.93 0.94 -1.95; In 12: -3.14 -1.17 1.69; O 75: 0.40 2.74 -2.60; Zn 56: -1.53 3.04 -1.97", "about_this_form": ["The film doesn't go back once this defect is undone, so its changes include a lasting rearrangement."], "atoms": [{"line": "O 1s of atom 154", "is": "the most changed O within 4 Å", "neighbours_(and_how_many_O_each_metal_has)": "Zn at 1.98 Å (4 O), In at 2.11 Å (6 O), In at 2.18 Å (6 O), In at 2.19 Å (5 O)", "from_the_defect_Å": 2.28, "in_the_perfect_film": "Zn at 1.98 Å (5 O), In at 2.07 Å (6 O), In at 2.15 Å (7 O), In at 2.28 Å (6 O)", "moved_from_there_Å": 0.27, "initial-state_shift_in_r²SCAN_eV": 0.24, "of_which_the_change_from_the_perfect_film_eV": 0.63, "shift_with_the_hole_eV": {"r²SCAN": 0.16, "LAK": 0.15, "HSE06": 0.16}}, {"line": "In 3d of atom 8", "is": "the most changed metal within 4 Å", "neighbours": "O at 2.07, 2.11, 2.11, 2.18 and 2.31 Å; nearest metal In at 3.27 Å", "from_the_defect_Å": 2.18, "in_the_perfect_film": "O at 2.04, 2.14, 2.19, 2.20, 2.22 and 2.53 Å; nearest metal In at 3.30 Å", "moved_from_there_Å": 0.17, "initial-state_shift_in_r²SCAN_eV": 0.4, "of_which_the_change_from_the_perfect_film_eV": 0.65, "shift_with_the_hole_eV": {"r²SCAN": 0.28, "LAK": 0.31, "HSE06": 0.35}}], "other_atoms_within_4_Å": {"columns": "the atom (and its neighbours), its distance from the defect in Å, its initial-state shift in r²SCAN, and the change in that from the perfect film, in eV", "rows": ["O 107 (In3, was In3Zn) 2.42 -0.03 0.58", "In 19 (5 O, was 6 O) 2.42 -0.10 0.27", "In 33 (6 O, was 7 O) 2.44 -0.03 0.34", "O 159 (InGaZn, was InGaZn2) 2.63 -0.04 -0.07", "O 165 (InGaZn) 2.63 -0.04 0.31", "O 153 (In3Ga) 2.71 0.42 0.22", "O 97 (In4) 2.78 0.16 0.34", "Zn 61 (4 O, was 5 O) 2.92 -0.22 0.20", "O 157 (In2Zn2) 3.28 -0.27 0.19", "Ga 48 (4 O) 3.46 -0.55 -0.07", "O 104 (In3Zn) 3.47 0.26 0.23", "O 123 (Ga2Zn) 3.53 -0.31 -0.05", "In 34 (5 O) 3.53 0.25 0.03", "O 81 (In4) 3.55 0.18 0.23", "Ga 50 (4 O) 3.57 -0.14 0.14", "O 125 (In2Ga) 3.64 0.13 0.05", "In 12 (6 O) 3.75 -0.29 0.12", "O 75 (InGaZn) 3.79 -0.41 0.08", "Zn 56 (5 O) 3.93 -0.65 -0.03"]}, "initial-state_shifts_in_r²SCAN_of_the_cell's_98_O": {"mean_change_from_the_perfect_film_of_the_12_within_4_Å_eV": 0.23, "greatest_eV": {"here": 1.04, "at_the_same_sites_in_the_perfect_film": 1.08}, "number_over_+0.8_eV": {"here": 2, "at_the_same_sites_in_the_perfect_film": 3}}, "rough_addition_to_the_shifts_beside_the_defect_if_it_were_alone,_with_no_background_or_free_carriers,_as_a_point_charge_in_the_film's_calculated_static_permittivity_eV": 0.38, "mean_seconds_for_one_hole_on_16_vCPUs,_with_the_last_two_starting_from_r²SCAN's_orbitals": {"the start in PBEsol": 247, "r²SCAN": 411, "LAK": 532, "HSE06": 2289}, "run_times": ["r²SCAN ground state, with core levels and field gradients, in VASP, 2 runs (170 to 171 atoms): 706 to 1,074 s each on 16 vCPUs (AMD EPYC, Intel Xeon).", "single points with a core hole in r²SCAN, then LAK, then HSE06, in VASP, 2 runs (170 atoms): 3,325 to 3,637 s each on 16 vCPUs (Intel Xeon).", "LAK ground state, with core levels and field gradients, in VASP (170 atoms): 1,033 s on 16 vCPUs (AMD EPYC).", "HSE06 ground state, with core levels and field gradients, in VASP (170 atoms): 3,344 s on 16 vCPUs (Intel Xeon)."]}